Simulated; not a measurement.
{"formula": "CoO", "space_group": "Fm-3m", "property": "the optical frequencies, with the atoms that move in each", "method": {"name": "lattice dynamics at Γ, starting from the crystal as relaxed in r²SCAN", "program": "our DFT code", "in_general": "The harmonic frequencies at the zone centre of the primitive cell are calculated in the ground state's own method and magnetic order, for a metal or an insulator. They leave out the longitudinal shift, anharmonicity and the rest of the zone, so they can't show that a crystal is stable. Against 15 or more crystals' measurements, r²SCAN's and HSE06's highest frequency was typically 2 or 3% off, more if soft. Our DFT code gives the force constants, or VASP the forces on displaced atoms, from which our own scripts take them. The scripts impose the crystal's symmetry and the acoustic sum rule, and find the modes."}, "values": {"lowest_optical_vibration_at_Γ_in_cm⁻¹": null, "highest_vibration_at_Γ_without_the_longitudinal_shift_in_cm⁻¹": null}, "structure": {"cell": {"a": 4.23}, "sites": [["Co", "4a", 0, 0, 0], ["O", "4b", 0.5, 0.5, 0.5]], "relaxed_in": "r²SCAN", "starting_structure": "a measured one from the Crystallography Open Database"}, "notes_on_the_results": {"notes": ["Optical vibrations: no result. This run in r²SCAN, on its own k-mesh, didn't regain the gap that the ground state's run has."]}, "run_times": {"this_calculation": ["Our DFT code, r²SCAN finite-difference Γ-point phonons with their ground state, stopped by an error (4 atoms, 784 k-points, spin-polarised): 4 s on 16 vCPUs (AMD EPYC)."]}}